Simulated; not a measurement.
{"material": "ScB₁₂ on N-terminated diamond(111)", "family": "contacts to diamond", "design": {"semiconductor": "diamond", "face": "(111)", "contact": "ScB12", "termination": "N"}, "name": "ScB₁₂ on N-terminated diamond(111)", "semiconductor": "diamond", "semiconductor_face": "(111)", "contact": "ScB12", "contact_structure": "relaxed from COD 1511397", "contact_space_group": "Fm-3m", "spin": "none, so any magnetic order is left out", "terminating_element": "N", "segregated_element": null, "method": "Periodic cells of alternating semiconductor and contact, each with two interfaces and its own orientation of the contact, which takes the strain. The learned potential PET-MAD chose each cell's endings and arrangement. Our DFT code then relaxed all but the semiconductor's middle in r²SCAN (PAW, 480 eV). A barrier joins r²SCAN's Fermi level to the bulk's HSE06 band edges through the electrostatic potential in that middle, with spin–orbit coupling in the valence edge. It and the interface energy are means of the cell's two interfaces. The interface energy is against the bulk semiconductor and the strained contact, whose strain energy is the learned potential's, at the chemical potentials given, which are in the middle of any range that is left free, and against the pure element for any added atoms. That with no reservoir has each cell at the potentials that favour it least, of those that the two crystals allow. A relaxation has settled once its forces are under 0.12 eV/Å and the next step promises under 0.03 eV, or once they are under 0.35 eV/Å and two steps have gained under 0.03 eV.", "check_against_measurements": {"summary": "This method failed its comparison with measurements on such contacts. Against published hole barriers of 38 contacts on bare or terminated diamond, it was 0.62 eV off (root mean square), and 0.31 eV too high on average. The difference between two contacts or terminations was 0.66 eV off, which ties with the 0.67 eV of predicting none. Compounds and interface energies are unchecked. That comparison came before terminated faces were made to keep their order, and a rerun of most of those cases was no better. The calculated gap is 5.30 eV, against a measured 5.47 (as quoted by Baumann and Nemanich, Journal of Applied Physics 83, 2072, 1998). So these values are this method's, and aren't known to be a real contact's.", "properties": {}}, "notes": ["with one cell, the barrier is that of the arrangement found, and another search could give a different one", "every interface is clean and at 0 K; the search lets the outer 3 to 4 Å of each crystal mix, which for a reactive metal can take up most or all of the contact, as that may be only 11 Å thick", "the search is short and can miss the lowest arrangement, and the barriers have no image lowering or band bending", "the k-mesh is shifted to leave out the zone's centre, so states at a band's very edge aren't sampled; a negative barrier means that the Fermi level lies in the band, and its size is rough", "VASP supplied the band edges' small steps from the k-mesh to the true extrema, and the spin–orbit shift", "each face has one terminating atom for each of its outer atoms, and the search favoured arrangements that keep that layer on it under the contact"], "electron_barrier_eV": 2.98, "hole_barrier_eV": 2.32, "hse06_band_gap_eV": 5.3, "interface_energy_J_per_m2": 0.91, "interface_energy_with_no_reservoir_J_per_m2": 1.32, "values_are": "means over the cells", "cells_without_a_result": 0, "barrier_standard_error_eV": 0.43, "barrier_standard_error_is": "from the difference between a cell's two interfaces", "chemical_potentials_against_the_elements_eV": {"C": 0.0, "Sc": -1.49, "B": -0.12}, "cells": [{"contact_face": "(111)", "contact_strains_percent": [-3.8, -3.8], "area_angstrom2": 22.0, "formula": "C72B45N8Sc3", "electron_barrier_eV": 2.98, "hole_barrier_eV": 2.32, "interface_energy_J_per_m2": 0.91, "rough_electron_barriers_at_the_semiconductors_upper_and_lower_faces_from_the_field_in_its_middle_eV": [2.55, 3.41], "k_mesh": [6, 6, 1], "largest_force_eV_per_angstrom": 0.211, "relaxation_settled": true, "thickest_mixed_layer_angstrom": 0.0, "contact_atoms": 48, "contact_atoms_over_3.6_angstrom_from_the_semiconductors": 40, "structure_from_the_learned_potential": {"lattice_angstrom": [[5.035, 0.0, 0.0], [-2.518, 4.361, 0.0], [0.965, -2.072, 36.678]], "species": ["B", "B", "B", "B", "B", "B", "B", "B", "B", "B", "B", "B", "N", "N", "N", "N", "C", "C", "C", "C", "C", "C", "C", "C", "C", "C", "C", "C", "C", "C", "C", "C", "C", "C", "C", "C", "C", "C", "C", "C", "C", "C", "C", "C", "C", "C", "C", "C", "C", "C", "C", "C", "C", "C", "C", "C", "C", "C", "C", "C", "C", "C", "C", "C", "C", "C", "C", "C", "C", "C", "C", "C", "C", "C", "C", "C", "C", "C", "C", "C", "C", "C", "C", "C", "C", "C", "C", "C", "N", "N", "N", "N", "B", "B", "B", "B", "B", "B", "B", "B", "B", "Sc", "B", "B", "B", "B", "B", "B", "B", "B", "B", "B", "B", "B", "Sc", "B", "B", "B", "B", "B", "B", "B", "B", "B", "B", "B", "B", "Sc"], "cartesian_positions_angstrom": [[2.312, 3.875, -13.725], [3.468, 2.623, -13.721], [1.805, 2.241, -13.701], [3.333, 1.468, -12.331], [1.652, 4.408, -12.264], [-1.676, 4.327, -12.318], [1.651, 1.398, -12.249], [0.868, 2.912, -12.307], [-0.777, 2.902, -12.254], [2.502, 1.452, -10.496], [1.263, 3.638, -10.504], [-1.264, 3.624, -10.499], [2.512, 2.906, -9.958], [3.717, 0.696, -9.931], [1.295, 0.69, -9.933], [0.004, 2.97, -9.936], [3.769, 0.716, -8.484], [1.261, 0.717, -8.486], [0.004, 2.907, -8.49], [2.518, 2.902, -8.444], [-0.002, 1.449, -7.974], [2.515, 1.448, -7.941], [1.259, 3.627, -7.937], [-1.253, 3.628, -7.939], [-0.001, 1.449, -6.428], [1.259, 3.631, -6.409], [2.515, 1.45, -6.413], [-1.26, 3.632, -6.409], [1.257, 2.177, -5.898], [2.52, -0.002, -5.899], [-0.002, -0.003, -5.898], [-1.26, 2.173, -5.9], [-0.0, 4.356, -4.358], [1.258, 2.176, -4.359], [0.002, -0.003, -4.36], [-1.259, 2.178, -4.36], [1.261, 0.724, -3.844], [-0.002, 2.901, -3.851], [3.776, 0.726, -3.85], [2.519, 2.901, -3.85], [1.259, 0.727, -2.313], [0.0, 2.907, -2.313], [3.777, 0.727, -2.313], [2.518, 2.907, -2.313], [2.518, 1.454, -1.799], [1.259, 3.634, -1.799], [0.0, 1.454, -1.799], [-1.259, 3.634, -1.799], [2.518, 1.454, -0.257], [1.259, 3.634, -0.257], [0.0, 1.454, -0.257], [-1.259, 3.634, -0.257], [-1.259, 2.18, 0.257], [-2.518, 4.361, 0.257], [1.259, 2.18, 0.257], [0.0, 4.361, 0.257], [-1.259, 2.18, 1.799], [-2.518, 4.361, 1.799], [1.259, 2.18, 1.799], [0.0, 4.361, 1.799], [0.0, 2.907, 2.313], [1.259, 0.727, 2.313], [2.518, 2.907, 2.313], [3.777, 0.727, 2.313], [-0.0, 2.901, 3.848], [1.258, 0.723, 3.851], [2.518, 2.902, 3.845], [3.778, 0.721, 3.85], [1.256, 3.629, 4.355], [-1.258, 3.629, 4.362], [2.52, 1.45, 4.368], [0.0, 1.451, 4.364], [1.26, 3.626, 5.89], [2.519, 1.452, 5.913], [-1.26, 3.626, 5.901], [0.003, 1.45, 5.915], [0.004, 4.35, 6.407], [2.513, 4.346, 6.414], [1.265, 2.189, 6.417], [-1.256, 2.18, 6.429], [0.002, 4.346, 7.939], [2.509, 4.345, 7.948], [1.268, 2.183, 7.95], [-1.251, 2.171, 7.991], [1.252, 0.724, 8.387], [3.77, 0.708, 8.459], [0.018, 2.898, 8.49], [2.528, 2.898, 8.496], [1.239, 0.734, 9.817], [3.755, 0.709, 9.969], [0.034, 2.901, 10.061], [2.544, 2.899, 10.128], [-0.007, 1.395, 10.497], [-1.191, 3.72, 10.506], [2.455, 1.368, 10.536], [1.294, 3.669, 10.648], [1.878, 0.277, 11.916], [0.13, 0.583, 12.019], [1.039, 4.111, 12.657], [2.626, 1.278, 12.982], [-0.779, 1.36, 13.087], [-1.555, 3.688, 13.922], [1.022, 3.262, 14.215], [1.834, 1.77, 14.408], [0.069, 1.865, 14.447], [0.117, 3.649, 15.713], [1.822, 0.71, 15.783], [1.827, 3.67, 15.758], [0.134, 0.727, 15.795], [-0.723, 2.178, 15.968], [2.669, 2.17, 15.94], [1.001, 1.284, 17.235], [0.144, 2.815, 17.303], [1.837, 2.811, 17.312], [3.501, 0.814, 17.964], [0.972, 0.382, 18.639], [-0.634, 3.302, 18.7], [2.645, 3.243, 18.718], [0.076, 0.804, 20.032], [-0.722, 2.232, 20.115], [1.797, 0.758, 20.161], [2.623, 2.164, 20.088], [1.84, 3.634, 20.271], [0.211, 3.655, 20.174], [-1.731, 2.748, 21.545], [-2.286, 4.4, 21.566], [-0.61, 4.082, 21.604], [0.973, 2.278, 22.321]]}, "structure_relaxed_in_r2scan": {"lattice_angstrom": [[5.035, 0.0, 0.0], [-2.518, 4.361, 0.0], [0.873, -2.086, 36.813]], "species": ["B", "B", "B", "B", "B", "B", "B", "B", "B", "B", "B", "B", "N", "N", "N", "N", "C", "C", "C", "C", "C", "C", "C", "C", "C", "C", "C", "C", "C", "C", "C", "C", "C", "C", "C", "C", "C", "C", "C", "C", "C", "C", "C", "C", "C", "C", "C", "C", "C", "C", "C", "C", "C", "C", "C", "C", "C", "C", "C", "C", "C", "C", "C", "C", "C", "C", "C", "C", "C", "C", "C", "C", "C", "C", "C", "C", "C", "C", "C", "C", "C", "C", "C", "C", "C", "C", "C", "C", "N", "N", "N", "N", "B", "B", "B", "B", "B", "B", "B", "B", "B", "Sc", "B", "B", "B", "B", "B", "B", "B", "B", "B", "B", "B", "B", "Sc", "B", "B", "B", "B", "B", "B", "B", "B", "B", "B", "B", "B", "Sc"], "cartesian_positions_angstrom": [[2.288, 3.866, -13.733], [3.482, 2.656, -13.716], [1.841, 2.213, -13.683], [3.299, 1.481, -12.384], [1.628, 4.447, -12.283], [-1.685, 4.31, -12.359], [1.619, 1.382, -12.226], [0.884, 2.921, -12.331], [-0.748, 2.906, -12.244], [2.497, 1.45, -10.507], [1.274, 3.657, -10.507], [-1.236, 3.612, -10.501], [2.523, 2.907, -9.979], [3.715, 0.704, -9.958], [1.322, 0.677, -9.955], [0.019, 2.977, -9.951], [3.771, 0.727, -8.506], [1.265, 0.72, -8.502], [0.006, 2.915, -8.501], [2.522, 2.906, -8.469], [0.003, 1.454, -7.982], [2.518, 1.455, -7.957], [1.265, 3.636, -7.959], [-1.257, 3.632, -7.957], [0.0, 1.452, -6.434], [1.26, 3.633, -6.424], [2.52, 1.454, -6.422], [-1.256, 3.634, -6.423], [1.258, 2.178, -5.912], [2.52, 0.0, -5.908], [0.002, -0.001, -5.913], [-1.256, 2.18, -5.911], [0.002, 4.362, -4.368], [1.261, 2.181, -4.371], [0.002, 0.001, -4.372], [-1.255, 2.18, -4.369], [1.26, 0.728, -3.855], [0.003, 2.908, -3.854], [3.78, 0.727, -3.854], [2.52, 2.908, -3.855], [1.259, 0.727, -2.313], [0.0, 2.907, -2.313], [3.777, 0.727, -2.313], [2.518, 2.907, -2.313], [2.518, 1.454, -1.799], [1.259, 3.634, -1.799], [0.0, 1.454, -1.799], [-1.259, 3.634, -1.799], [2.518, 1.454, -0.257], [1.259, 3.634, -0.257], [0.0, 1.454, -0.257], [-1.259, 3.634, -0.257], [-1.259, 2.18, 0.257], [-2.518, 4.361, 0.257], [1.259, 2.18, 0.257], [0.0, 4.361, 0.257], [-1.259, 2.18, 1.799], [-2.518, 4.361, 1.799], [1.259, 2.18, 1.799], [0.0, 4.361, 1.799], [0.0, 2.907, 2.313], [1.259, 0.727, 2.313], [2.518, 2.907, 2.313], [3.777, 0.727, 2.313], [-0.005, 2.907, 3.849], [1.253, 0.727, 3.856], [2.513, 2.908, 3.849], [3.776, 0.726, 3.852], [1.253, 3.633, 4.359], [-1.262, 3.632, 4.363], [2.517, 1.455, 4.364], [-0.004, 1.458, 4.366], [1.262, 3.638, 5.89], [2.518, 1.459, 5.909], [-1.26, 3.635, 5.904], [-0.0, 1.457, 5.911], [0.007, 4.358, 6.406], [2.512, 4.357, 6.412], [1.261, 2.198, 6.416], [-1.258, 2.187, 6.429], [0.001, 4.367, 7.937], [2.506, 4.362, 7.948], [1.266, 2.204, 7.959], [-1.258, 2.191, 7.992], [1.248, 0.741, 8.386], [3.77, 0.73, 8.474], [0.009, 2.923, 8.491], [2.525, 2.921, 8.521], [1.244, 0.747, 9.8], [3.771, 0.733, 9.971], [0.027, 2.934, 10.018], [2.535, 2.928, 10.131], [0.023, 1.444, 10.477], [-1.18, 3.747, 10.535], [2.463, 1.371, 10.516], [1.269, 3.688, 10.674], [1.902, 0.42, 11.904], [0.28, 1.017, 12.074], [0.946, 4.075, 12.677], [2.637, 1.2, 13.241], [-0.768, 1.302, 13.239], [-1.591, 3.715, 13.777], [0.942, 3.16, 14.242], [1.831, 1.755, 14.6], [-0.006, 1.795, 14.64], [0.034, 3.435, 15.707], [1.753, 0.518, 15.871], [1.824, 3.431, 15.744], [0.108, 0.51, 15.863], [-0.718, 1.934, 16.235], [2.636, 1.93, 16.18], [0.846, 1.212, 17.309], [0.128, 2.832, 17.417], [1.792, 2.728, 17.428], [3.446, 0.753, 18.218], [0.835, 0.352, 18.761], [-0.678, 3.336, 18.833], [2.614, 3.159, 18.83], [0.025, 0.823, 20.189], [-0.792, 2.233, 20.245], [1.745, 0.71, 20.243], [2.561, 2.125, 20.208], [1.802, 3.619, 20.381], [0.17, 3.632, 20.318], [-1.828, 2.731, 21.669], [-2.354, 4.4, 21.703], [-0.67, 4.061, 21.734], [0.889, 2.27, 22.436]]}}], "notes_on_the_results": {"notes": ["the search could add or remove atoms at the chemical potentials given, as if from a reservoir, and the interface energy includes what that gained; had the two crystals been their only source, with pure elements left over, the same cells would give 1.32 J/m², or less if those elements reacted in turn"]}, "run_times": ["structure search with the learned potential PET-MAD, 4 runs (128 to 251 atoms): 905 to 1,829 s each on 16 vCPUs (AMD EPYC).", "r²SCAN relaxation in our DFT code (128 atoms): 177 s on 16 vCPUs (AMD EPYC).", "r²SCAN single point in our DFT code (128 atoms): 300 s on 16 vCPUs (AMD EPYC)."]}